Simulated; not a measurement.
{"formula": "Lu2Si2O7", "space_group": "P2_1/c", "property": "electric field gradients and quadrupole couplings", "method": {"name": "r²SCAN", "program": "dft", "known_error": "In our tests on 74 crystals, 83 quadrupole couplings of various elements lay typically 10% from the measured ones, and within 25% four times in five, though small ones can be far off."}, "notes": ["The gradients are for atoms at rest. Vzz is the tensor's principal value of largest size. A coupling is the size of eQVzz/h, for the isotope's tabulated quadrupole moment Q (Stone, IAEA, INDC(NDS)-0833, 2021). A site's number counts its element's sites in the structure's order.", "Spin–orbit coupling is left out, which can move the gradients at and beside Lu. In our tests it moved some heavy elements' by next to nothing, and Bi's in Bi₂Se₃ by over half.", "The remaining notes are on the crystal's structure and ground state.", "The gap in r²SCAN is typically 20 to 30% too narrow, by our tests."], "structure": {"cell": {"a": 4.703, "b": 10.629, "c": 5.492, "beta": 96.25}, "sites": [["Lu", "4e", 0.3912, 0.1512, 0.5925], ["Si", "4e", 0.1396, 0.613, 0.3534], ["O", "2a", 0, 0, 0], ["O", "4e", 0.1198, 0.2045, 0.2567], ["O", "4e", 0.2958, 0.5504, 0.1301], ["O", "4e", 0.3779, 0.684, 0.5412]], "relaxed_in": "r²SCAN", "starting_structure": "a calculated one from the Open Quantum Materials Database"}, "values": {"sites": {"Lu": {"Vzz_1e21_V_per_m2": 20.0, "asymmetry": 0.48, "isotope": "175Lu", "quadrupole_coupling_size_MHz": 1684, "highest_NQR_line_MHz": 352}, "Si": {"Vzz_1e21_V_per_m2": 1.81, "asymmetry": 0.65}, "O1": {"Vzz_1e21_V_per_m2": 9.22, "asymmetry": 0.15, "Vzz_axis": "towards a neighbouring Si", "isotope": "17O", "quadrupole_coupling_size_MHz": 5.71, "highest_NQR_line_MHz": 1.7}, "O2": {"Vzz_1e21_V_per_m2": 5.32, "asymmetry": 0.6, "Vzz_axis": "towards a neighbouring Si", "isotope": "17O", "quadrupole_coupling_size_MHz": 3.29, "highest_NQR_line_MHz": 0.93}, "O3": {"Vzz_1e21_V_per_m2": 4.65, "asymmetry": 0.19, "Vzz_axis": "towards a neighbouring Si", "isotope": "17O", "quadrupole_coupling_size_MHz": 2.88, "highest_NQR_line_MHz": 0.857}, "O4": {"Vzz_1e21_V_per_m2": 5.27, "asymmetry": 0.6, "Vzz_axis": "towards a neighbouring Si", "isotope": "17O", "quadrupole_coupling_size_MHz": 3.26, "highest_NQR_line_MHz": 0.922}}}, "ground_state": {"method": "r²SCAN", "program": "dft", "energy_above_hull_meV_per_atom": 0, "magnetic_order": "none"}, "notes_on_the_results": {"notes": ["By Löwdin's projections, O1's p orbital along the axis of Vzz holds 1.59 electrons, and the two across it 1.82 each on average; O2's p orbital along the axis of Vzz holds 1.62 electrons, and the two across it 1.75 each on average; O4's p orbital along the axis of Vzz holds 1.62 electrons, and the two across it 1.75 each on average. These counts move charge from anions to cations, so they compare only between sites with like neighbours, and to about 0.03 electron. In our tests such counts followed large changes of a gradient, but not always those of about 10%."]}, "run_times": {"this_property": ["r²SCAN single point with electric field gradients (22 atoms, 144 k-points): 9 s on 16 vCPUs (AMD EPYC).", "r²SCAN single point (22 atoms, 144 k-points): 12 s on 16 vCPUs (AMD EPYC).", "Together these used 5.6 vCPU-minutes."]}}